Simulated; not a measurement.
{"formula": "K3AlF6", "space_group": "I4/m", "property": "refractive index and optical absorption", "method": {"name": "r²SCAN by independent particles, moved to HSE06's gap, without excitons, local fields, phonons or spin–orbit coupling", "program": "dft", "known_error": "In our tests on 54 crystals with direct gaps over 1.2 eV, it missed the refractive index measured below the gap by 3% on average, while Abbe numbers were about a quarter too high, and absorption near the edge was often only half the measured."}, "notes": ["The onsets rest on HSE06's gap, which is too narrow in such halides, and leave out excitons, which lower a real edge and so take back part of that error. In our tests on five, that gap lay from 1.5 eV under the measured edge of absorption to 0.3 above it.", "The remaining notes are on the crystal's structure and ground state.", "The gap of a halide in r²SCAN is typically 25 to 35% too narrow, by our tests."], "structure": {"cell": {"a": 13.263, "c": 8.573}, "sites": [["K", "2a", 0, 0, 0], ["K", "4d", 0, 0.5, 0.25], ["K", "8h", 0.2373, 0.4108, 0], ["K", "16i", 0.1044, 0.2172, 0.228], ["Al", "2b", 0, 0, 0.5], ["Al", "8h", 0.0925, 0.696, 0], ["F", "4e", 0, 0, 0.2908], ["F", "8h", 0.0364, 0.3529, 0], ["F", "8h", 0.0405, 0.8208, 0], ["F", "8h", 0.1416, 0.571, 0], ["F", "8h", 0.2195, 0.7495, 0], ["F", "8h", 0.3763, 0.5619, 0], ["F", "16i", 0.0938, 0.6976, 0.2125]], "relaxed_in": "r²SCAN", "starting_structure": "a calculated one from the Materials Project"}, "values": {"refractive_index_at_long_wavelengths": 1.39, "electronic_permittivity": 1.93, "refractive_index_at_589_nm": 1.39, "refractive_index_at_589_nm_by_polarisation": {"across c": 1.39, "along c": 1.4}, "birefringence_at_long_wavelengths": 0.002, "birefringence_at_589_nm": 0.002, "abbe_number": 120, "onset_of_direct_absorption_at_1_per_μm_eV": 9.37, "onset_above_band_gap_eV": 0.45, "onset_of_direct_absorption_at_10_per_μm_eV": 9.93, "direct_absorption_at_589_nm_per_μm": 0, "efficiency_of_an_ideal_solar_cell_0.5_μm_thick_by_direct_absorption_percent": 0.0}, "measured": ["Measured on K3AlF6 (I41/a): refractive index 1.377 (at 589 nm)."], "ground_state": {"method": "r²SCAN", "program": "dft", "energy_above_hull_meV_per_atom": 0, "magnetic_order": "none"}, "notes_on_the_results": {"notes": ["Every transition is moved up by 1.32 eV, which makes the least direct gap 8.92 eV, as in HSE06. That is also its band gap.", "The transition across r²SCAN's least direct gap, at Γ, is forbidden or nearly so: its Kane energy 2|p|²/m is under 0.01 eV. The first transition at that point whose mean Kane energy is 1 eV or more lies 0.43 eV higher.", "Direct absorption that is under 1 per μm, but can still matter in a thick piece, begins at the least direct gap of 8.92 eV.", "Some polarisation reaches 1 per μm at 9.36 eV, and at 9.47 eV all of them do, a spread of 0.11 eV. By axis, it is first reached at 9.36 eV across c and 9.47 eV along c.", "Up to 16 eV, the mean ε₂, smoothed by 0.1 eV, has a peak of 2.0 at 13.1 eV."]}, "run_times": {"this_property": ["HSE06 single point with band energies (50 atoms, 3×3×3 k-mesh, bands at 4 k-points): 1.8 min on 32 vCPUs (Intel Xeon).", "r²SCAN single point with independent-particle optics (50 atoms, 32 k-points, 16-point k-mesh for the optics, 371 bands, k·p interpolation between the k-points): 96 s on 16 vCPUs (AMD EPYC).", "r²SCAN single point with independent-particle optics (50 atoms, 32 k-points, 1 k-point for the optics, 126 empty bands): 26 s on 16 vCPUs (AMD EPYC).", "Together these used 90 vCPU-minutes."]}}